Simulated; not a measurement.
{"formula": "CH4CsN3", "space_group": "Pnma", "property": "band gap", "method": {"name": "HSE06, without phonons or spin–orbit coupling, but for the values that name the coupling", "program": "dft"}, "notes": ["HSE06's band edges were sought on its k-mesh, at points where the ground state's bands lie at or near their edges, and where its own levels pointed to a narrower gap. So a place that symmetry doesn't fix is usually taken from those bands, and is only rough.", "Coordinates of k are in the reciprocal axes of the conventional cell."], "values": {"band_gap_eV": 5.53, "gap_type": "indirect", "valence_top_at": "near k = (0, 0.17, 0)", "conduction_bottom_at": "zone-boundary point k = (0.5, 0, 0.5)", "least_direct_gap_eV": 5.58, "least_direct_gap_at": "Γ", "band_gap_with_spin_orbit_eV": 5.53}, "structure": {"cell": {"a": 7.042, "b": 7.17, "c": 7.748}, "sites": [["Cs", "4c", 0.0167, 0.25, 0.0787], ["C", "4c", 0.1225, 0.25, 0.6307], ["N", "4c", -0.0128, 0.25, 0.5026], ["N", "8d", 0.1805, 0.0813, 0.6834], ["H", "8d", 0.0598, 0.6277, 0.5501], ["H", "8d", 0.2162, 0.5997, 0.2742]], "relaxed_in": "r²SCAN+rVV10", "starting_structure": "a calculated one from the Materials Project"}, "ground_state": {"method": "r²SCAN+rVV10", "program": "dft", "energy_above_hull_meV_per_atom": 0, "band_gap_eV": 4.72, "magnetic_order": "none"}, "notes_on_the_results": {"notes": ["Spin–orbit coupling doesn't change the gap in r²SCAN on this structure, and so is taken not to change HSE06's.", "In r²SCAN the coupling makes the gap indirect."], "on_the_method": {"known_error": "In our tests on crystals other than halides to which it gave 4 to 6 eV, HSE06 missed 14 measured band gaps by 0.4 eV on average, nearly always too narrow, and 28 edges of absorption by as much, either way."}}, "run_times": {"this_property": ["HSE06 single point with band energies (36 atoms, 3×3×3 k-mesh, bands at 9 k-points): 35 s on 16 vCPUs (AMD EPYC).", "r²SCAN single point (36 atoms, 36 k-points): 12 s on 4 vCPUs (AMD EPYC).", "r²SCAN single point (36 atoms, 96 k-points): 9 s on 16 vCPUs (AMD EPYC).", "r²SCAN single point with band energies, 3 runs (36 atoms, 36 k-points): from 6 s (bands at 26 k-points) to 9 s (bands at 35 k-points) on 16 vCPUs (AMD EPYC), summing to 23 s.", "r²SCAN+SOC single point with band energies (36 atoms, 36 k-points, with a search for the band edges over many further k-points): 22 s on 16 vCPUs (AMD EPYC).", "Together these used 25 vCPU-minutes.", "Of these, the runs added for a study of the band edges with spin–orbit coupling (methods run: r²SCAN, r²SCAN+SOC) used 15 vCPU-minutes.", "A calculation may also rest on runs that weren't added for it."]}}